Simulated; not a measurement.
{"formula": "Rb4RhSCl12", "space_group": "P4/mmm", "property": "relaxed structure and formation energy", "method": {"name": "r²SCAN+rVV10", "program": "dft"}, "notes": ["A learned potential took the relaxation's first steps, and DFT finished it. No distortion of lower symmetry was looked for, except any that an order of spins or orbitals brings, so the crystal may be unstable against one.", "The hull is built from a list of measured and predicted phases of these elements, in the same method. Most of those were relaxed by a learned potential and then loosely by DFT, which in a few left the potential's cell as it was.", "In our tests the cohesive energies of 22 transition metals missed by 0.4 eV per atom on average, and a compound carries its elements' errors in proportion.", "The states at the Fermi level are averaged over about 0.1 eV.", "A label such as Cl1 counts that element's sites, in the structure's order.", "The formation energy is relative to bcc Rb, fcc Rh, orthorhombic S₈ and Cl₂ molecules.", "Our list of phases has no other structure of this formula, so none was compared.", "Without a U, r²SCAN+rVV10 can turn an insulating oxide or halide with moments into a metal.", "The calculation leaves out spin–orbit coupling, which is strong on Rh, and can change or remove the moments, and with them the order and any gap.", "r²SCAN+rVV10 can give a metal moments that are too large, or that the real one lacks, and can choose the wrong order."], "caution": "Some of these results are doubtful; see the notes after them.", "structure": {"cell": {"a": 6.85, "c": 9.985}, "sites": [["Rb", "4i", 0, 0.5, 0.2516], ["Rh", "1a", 0, 0, 0], ["S", "1d", 0.5, 0.5, 0.5], ["Cl", "2g", 0, 0, 0.2356], ["Cl", "2h", 0.5, 0.5, 0.2668], ["Cl", "4j", 0.2391, 0.2391, 0], ["Cl", "4k", 0.2605, 0.2605, 0.5]], "relaxed_in": "r²SCAN+rVV10", "before_relaxation": {"source": "a guess, made by putting other elements into another crystal's structure, and relaxing or resizing it with learned potentials", "space_group": "P4/mmm", "cell": {"a": 6.985, "c": 9.998}, "sites": [["Rb", "4i", 0, 0.5, 0.2447], ["Rh", "1a", 0, 0, 0], ["S", "1d", 0.5, 0.5, 0.5], ["Cl", "2g", 0, 0, 0.2338], ["Cl", "2h", 0.5, 0.5, 0.2687], ["Cl", "4j", 0.2365, 0.2365, 0], ["Cl", "4k", 0.2672, 0.2672, 0.5]]}}, "values": {"formation_energy_eV_per_atom": -1.405, "energy_above_hull_meV_per_atom": 1, "cohesive_energy_eV_per_atom": 2.96, "band_gap_eV": 0.0, "states_at_fermi_level_per_eV_per_atom": 0.24, "unenhanced_sommerfeld_coefficient_mJ_per_K2_per_mol_of_atoms": 0.58, "density_g_per_cm3": 3.2, "volume_Å3_per_atom": 26.03, "magnetic_order": "antiferromagnetic", "kind_of_order_is_decided_in_this_method": true, "net_moment_μB_per_formula_unit": 0.0, "dimensions_of_bonding": 3, "is_polar": false, "nearest_neighbours_Å": {"Rh–Cl": 2.32, "S–Cl": 2.32, "Rb–Cl": 3.43}, "neighbours": {"Rb": "12 Cl (4 at 3.43, 4 at 3.47 and 4 at 3.49 Å) [RbCl₁₂ cuboctahedron]", "Rh": "6 Cl (4 at 2.32 and 2 at 2.35 Å) [RhCl₆ octahedron]", "S": "6 Cl (4 at 2.32 and 2 at 2.33 Å)", "Cl1 and Cl3": "1 Rh at 2.32 to 2.35 Å and 4 Rb at 3.43 to 3.49 Å", "Cl2 and Cl4": "1 S at 2.32 to 2.33 Å and 4 Rb at 3.43 to 3.47 Å"}, "lowest_mixture_of_other_formulas": [{"formula": "Rb2RhCl6", "space_group": "Fm-3m", "share_of_atoms": 0.5, "formation_energy_eV_per_atom": -1.533, "structure_is_from": "Alexandria"}, {"formula": "Rb2SCl6", "space_group": "Fm-3m", "share_of_atoms": 0.5, "formation_energy_eV_per_atom": -1.279, "structure_is_by_analogy": true}], "energy_above_that_mixture_meV_per_atom": 1}, "notes_on_the_results": {"notes": ["The relaxed crystal is itself among the listed phases, one built by analogy with a form of Rb₄RhSbCl₁₂.", "The Rh ions lie on a symmetry axis and, by a rough count from the net moment, may have their d level partly filled. Uniform strains that split it led to no clearly lower state, but no run started from a Jahn–Teller distortion that alternates from ion to ion. So r²SCAN+rVV10 could have missed a gap that needs such a distortion, or an order of the orbitals or charges.", "Any gap is under 0.05 eV. Its Fermi level lies about 0.1 eV below a gap of about 1.5 eV, with 2 holes between them for every 36 atoms."], "on_the_method": {"known_error": "On compounds with a large volume per atom in our tests, it missed measured formation enthalpies by 0.06 eV per atom and volumes by 1.7% on average. Its competing phases and elements may have used any of our builds. Put on one zero, their energies agreed within 0.13 meV per atom in nine of ten, but about one magnetic run in fifty ended in another state."}}, "run_times": {"relaxation_and_ground_state": ["The learned potential PET-MAD, first guess at the structure, which DFT may not use (18 atoms): 17 s on 4 vCPUs (AMD EPYC).", "r²SCAN+rVV10 single point, 3 runs (18 atoms, 36 k-points): from 14 s (spin-polarised) to 23 s (spin-polarised, light settings) on 4 vCPUs, summing to 51 s.", "r²SCAN+rVV10 single point, 16 runs (spin-polarised): from 7 s (18 atoms, 64 k-points, light settings) to 2.0 min (36 atoms, 250 k-points) on 16 vCPUs (Intel Xeon), summing to 7.3 min.", "r²SCAN+rVV10 relaxation (18 atoms, 96 k-points, spin-polarised, 6 steps): 37 s on 16 vCPUs (Intel Xeon).", "r²SCAN+rVV10 single point with band energies (36 atoms, 250 k-points, bands at 54 k-points, spin-polarised): 3.1 min on 16 vCPUs (Intel Xeon).", "Together these used 3.0 vCPU-hours."]}}